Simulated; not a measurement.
{"material": "amorphous W₄₁N₃₃Al₁₃Ir₁₃", "nominal_atomic_percent": {"Al": 13.0, "Ir": 13.0, "N": 33.0, "W": 41.0}, "how_its_cells_were_made": "The learned potential PET-MAD-S 1.6 cooled 6 melts of about 100 atoms (starting temperature 4000 to 4400 K) at 87 to 97 K/ps, with its pressure corrected to DFT's, to 45% of their starting temperature, and then to 300 K in a few ps. VASP, in r²SCAN at one k-point, without spin, then relaxed each glass's atoms and volume at 0 K. Springs keep nitrogen atoms from pairing while a cell is hot, so a real melt might lose that nitrogen as gas. So fast a quench leaves more disorder than a real glass has, and the composition may really crystallise or unmix.", "cell": "Number 1 of 5. One cell's values scatter about the glass's.", "atoms_in_the_cell": {"Al": 13, "Ir": 13, "N": 32, "W": 40}, "structure": {"method": "A learned potential's quench, relaxed in r²SCAN by VASP.", "cubic_cell_side_angstrom": 10.905, "positions_angstrom": {"Al": [[9.73, 1.02, 0.15], [8.28, 2.91, 2.58], [6.58, 1.37, 0.55], [5.68, 5.56, 3.46], [1.84, 5.09, 5.61], [8.24, 7.9, 6.15], [9.35, 9.37, 3.48], [3.86, 0.72, 2.53], [6.08, 10.37, 6.89], [8.02, 6.88, 3.58], [0.13, 3.67, 3.82], [1.18, 5.55, 8.62], [8.58, 3.68, 7.04]], "Ir": [[0.33, 7.81, 9.38], [6.12, 6.69, 5.58], [8.98, 9.0, 8.29], [2.12, 3.63, 10.46], [2.72, 3.9, 7.67], [6.27, 8.15, 7.86], [9.56, 5.08, 2.63], [4.23, 2.05, 0.25], [9.86, 9.49, 10.9], [9.83, 7.55, 1.69], [10.8, 2.95, 1.2], [5.6, 0.93, 8.9], [7.58, 4.23, 4.6]], "N": [[10.12, 1.15, 9.17], [2.44, 6.11, 1.96], [2.83, 10.3, 1.55], [4.26, 2.91, 4.9], [6.66, 3.74, 7.34], [0.26, 0.54, 6.59], [5.23, 10.43, 2.93], [2.25, 10.33, 8.57], [2.79, 0.62, 5.1], [3.59, 8.27, 3.97], [0.71, 10.12, 3.72], [6.77, 1.81, 2.39], [8.07, 4.25, 1.24], [9.56, 9.07, 5.32], [3.6, 8.48, 10.72], [8.62, 1.77, 6.8], [8.14, 1.98, 10.65], [3.8, 6.23, 9.72], [0.54, 1.95, 4.43], [4.71, 4.61, 2.21], [6.52, 6.86, 2.34], [6.57, 4.27, 10.0], [2.14, 8.27, 6.52], [7.28, 0.02, 5.57], [4.15, 10.21, 6.78], [6.79, 10.39, 0.73], [10.34, 4.65, 9.02], [0.75, 6.69, 5.03], [7.49, 9.08, 3.31], [0.08, 4.09, 5.83], [8.95, 0.44, 3.3], [1.94, 4.33, 3.83]], "W": [[4.21, 6.17, 7.72], [0.19, 2.79, 9.0], [7.07, 9.8, 9.74], [2.21, 6.68, 10.85], [4.82, 9.89, 0.78], [2.75, 1.45, 8.97], [4.13, 8.27, 6.06], [5.49, 8.49, 3.38], [4.03, 1.5, 6.5], [9.33, 10.75, 6.37], [0.92, 2.45, 6.5], [10.79, 0.87, 3.02], [5.13, 3.35, 8.67], [4.64, 4.77, 10.78], [0.13, 8.01, 6.64], [8.64, 3.93, 10.1], [2.84, 4.02, 1.98], [7.29, 8.49, 1.22], [8.11, 1.26, 8.72], [0.21, 10.46, 8.55], [0.74, 9.31, 1.89], [8.54, 7.24, 10.21], [2.03, 10.34, 6.53], [5.35, 7.55, 10.19], [1.7, 8.56, 4.45], [3.04, 8.13, 1.92], [10.62, 5.44, 0.17], [2.59, 2.25, 4.1], [6.77, 2.02, 5.92], [7.01, 0.19, 3.65], [6.86, 5.56, 8.45], [9.4, 6.13, 8.0], [1.81, 1.33, 1.02], [2.05, 9.81, 10.55], [5.16, 4.25, 6.1], [9.72, 5.55, 5.48], [4.18, 9.59, 8.83], [5.24, 2.88, 3.12], [6.96, 5.74, 0.65], [0.84, 6.49, 3.02]]}}, "density": {"method": "The volume that VASP's r²SCAN gave after the learned potential's quench.", "known_error": "Against 31 measured amorphous metals it was 3% high on average, and its root-mean-square error in a change was 9%.", "g_per_cm3": 13.6}, "resistivity": {"method": "Calculated by the Kubo–Greenwood formula, in r²SCAN without spin, by our plane-wave PAW DFT code, at 500 eV on a shifted 3×3×3 mesh. The formula's delta function is broadened to a half-width of 0.1 eV at 1/e of its height. The conductivity is averaged over the axes. The structure is VASP's relaxed one, with no thermal motion, so the temperature enters only by the Fermi function. Spin–orbit coupling, localisation beyond the cell, and a real sample's impurities, voids and surfaces are left out.", "known_error": "It narrowly missed our bar on 93 measured amorphous metals with under 40% of Mn, Fe and Co. It was about 10% low on average, and the root-mean-square error of the logarithm was 26% (32% among films), against 53% for one constant. By a split made afterwards, the 71 that are based on transition metals give 21% against 28%, with 83% of clearly different pairs in the right order, where our bar is 85%. All ten that measure over 300 µΩ cm came out at 0.4 to 0.7 of that. Only one of the 93 held nitrogen, and none was a boride or phosphide of an early transition metal.", "cautions": ["Some of these results are doubtful; see the notes after them."], "at_300_k_microohm_cm": 338.0, "at_other_broadenings_microohm_cm": {"0.05 eV": 441.0, "0.2 eV": 318.0, "0.4 eV": 288.0}, "notes_on_the_results": {"cautions": ["In this cell, the program found no broadening at which the conductivity is level at 300 K.", "Halving or doubling the broadening changes it by over a fifth, so it isn't converged.", "The ten checked alloys that were calculated at over 200 µΩ cm came out at 0.5 to 1.4 of their measured values, and mostly too low."]}}, "density_of_states": {"method": "Our sums over the same levels, in r²SCAN without spin, by our plane-wave PAW DFT code, each broadened by exp(−x²/s²) with s = 0.15 eV, and counting both spins.", "known_error": "It wasn't checked against measurements. A measured Sommerfeld coefficient is larger than the bare one, by the electrons' coupling to vibrations and spins.", "at_the_fermi_level_per_ev_and_atom": 0.35}, "run_times": ["r²SCAN ground state and Kubo–Greenwood sums in our DFT code (98 atoms): 147 s on 16 vCPUs (AMD EPYC)."]}